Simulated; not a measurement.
{"formula": "DyAl3", "space_group": "P6_3/mmc", "property": "relaxed structure and formation energy", "method": {"name": "r²SCAN", "program": "our DFT code", "known_error": "On compounds of trivalent lanthanides with 4f in the core in our tests, it missed measured volumes by 1.5% and five formation enthalpies by 0.1 eV per atom on average. Its competing phases and elements may have used one too. Put on one zero, their energies agreed within 0.13 meV per atom in nine of ten, but about one magnetic run in fifty ended in another state."}, "notes": ["A learned potential took the relaxation's first steps, and DFT finished it. No distortion of lower symmetry was looked for, except any that an order of spins or orbitals brings, so the crystal may be unstable against one.", "The hull is built from a list of measured and predicted phases of these elements, in the same method. Most of those were relaxed by a learned potential and then loosely by DFT, which in a few left the potential's cell as it was.", "The states at the Fermi level are averaged over about 0.1 eV.", "A label such as Dy1 counts that element's sites, in the structure's order.", "The formation energy is relative to hcp Dy (taken without spin, though weak 5d moments would lower it by about 20 meV per atom) and fcc Al.", "Dy is calculated as trivalent, with its 4f electrons held in the core, so their moment and levels are left out. Its PAW file is pslibrary's, regenerated with an added f projector that was set by agreement with VASP.", "Holding 4f in the core leaves false steps in formation energy from one lanthanide to the next. The energy above the hull mostly cancels these steps. A frozen 4f shell overstates the lanthanides' contraction. In our r²SCAN tests against measured cells, insulators' volumes were typically 2% too large with Pr or Nd and 1 to 2% too small with Dy to Tm, against 0.5% too large with Y, La or Lu."], "structure": {"cell": {"a": 6.084, "c": 9.511}, "sites": [["Dy", "2a", 0, 0, 0], ["Dy", "2c", "1/3", "2/3", 0.25], ["Al", "6g", 0.5, 0, 0], ["Al", "6h", 0.8167, 0.6334, 0.25]], "relaxed_in": "r²SCAN", "before_relaxation": {"source": "a calculated one from the Materials Project", "space_group": "P6_3/mmc", "cell": {"a": 6.082, "c": 9.513}, "sites": [["Dy", "2a", 0, 0, 0], ["Dy", "2c", "1/3", "2/3", 0.25], ["Al", "6g", 0.5, 0, 0], ["Al", "6h", 0.8166, 0.6332, 0.25]]}}, "values": {"formation_energy_eV_per_atom": -0.471, "energy_above_hull_meV_per_atom": 6, "band_gap_eV": 0.0, "states_at_fermi_level_per_eV_per_atom": 0.23, "unenhanced_sommerfeld_coefficient_mJ_per_K2_per_mol_of_atoms": 0.55, "density_g_per_cm3": 5.3, "volume_Å3_per_atom": 19.06, "magnetic_order_without_4f_moments": "none", "dimensions_of_bonding": 3, "is_polar": false, "nearest_neighbours_Å": {"Al–Al": 2.74, "Dy–Al": 2.96}, "neighbours": {"Dy1": "12 Al (6 at 3.04 and 6 at 3.06 Å) [cuboctahedron]", "Dy2": "12 Al (6 at 2.96 and 6 at 3.05 Å) [anticuboctahedron]", "Al1": "8 Al (4 at 2.91 and 4 at 3.04 Å) and 4 Dy (2 at 2.96 and 2 at 3.04 Å) [cuboctahedron]", "Al2": "6 Al (2 at 2.74 and 4 at 2.91 Å) and 4 Dy (2 at 3.05 and 2 at 3.06 Å)"}, "lowest_mixture_of_other_formulas": [{"formula": "DyAl4", "space_group": "Imma", "share_of_atoms": 0.625, "formation_energy_eV_per_atom": -0.37, "structure_is_by_analogy": true}, {"formula": "DyAl2", "space_group": "Fd-3m", "share_of_atoms": 0.375, "formation_energy_eV_per_atom": -0.591, "structure_is_from": "the Materials Project"}], "energy_above_that_mixture_meV_per_atom": -19}, "measured": ["Measured on DyAl3 (phase not stated): density 5.267 g/cm³ (X-ray density)."], "notes_on_the_results": {"notes": ["The crystal lies 6 meV per atom above another structure of this formula, one from the Materials Project in space group P6_3/mmc too but with its atoms arranged differently. That structure has a formation energy of −0.477 eV per atom and 19.4 Å³ per atom, and is listed with 8 atoms in its primitive cell. On its own mesh of k-points, that structure's gap is zero in r²SCAN.", "No moments survive from a start with parallel spins.", "Its electrons could fill whole bands, but these overlap the next by at least 1.79 eV."]}, "run_times": {"relaxation_and_ground_state": ["The learned potential PET-OMat, first guess at the structure, which DFT may not use (16 atoms): 9 s on 4 vCPUs (AMD EPYC).", "Our DFT code, r²SCAN single point, 4 runs (16 atoms): from 10 s (48 k-points, spin-polarised) to 16 s (144 k-points, spin-polarised, light settings) on 4 vCPUs (AMD EPYC), summing to 51 s.", "Our DFT code, r²SCAN relaxation (16 atoms, 144 k-points, 4 steps): 8 s on 16 vCPUs (AMD EPYC).", "Our DFT code, r²SCAN single point with band energies (16 atoms, 196 k-points, bands at 88 k-points): 12 s on 16 vCPUs (AMD EPYC).", "Together these used 9.3 vCPU-minutes."]}}